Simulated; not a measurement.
{"formula": "CsScGeCl6", "space_group": "P312", "property": "electric field gradients and quadrupole couplings", "method": {"name": "r²SCAN+rVV10", "program": "dft", "known_error": "In our tests on 74 crystals, 83 quadrupole couplings of various elements lay typically 10% from the measured ones, and within 25% four times in five, though small ones can be far off."}, "notes": ["The gradients are for atoms at rest. Vzz is the tensor's principal value of largest size. A coupling is the size of eQVzz/h, for the isotope's tabulated quadrupole moment Q (Stone, IAEA, INDC(NDS)-0833, 2021).", "The remaining notes are on the crystal's structure and ground state.", "The gap of a halide in r²SCAN+rVV10 is typically 25 to 35% too narrow, by our tests."], "values": {"sites": {"Cs": {"Vzz_1e21_V_per_m2": -6.01, "asymmetry": 0.0, "isotope": "133Cs", "quadrupole_coupling_size_MHz": 0.499, "highest_NQR_line_MHz": 0.107}, "Sc": {"Vzz_1e21_V_per_m2": -0.158, "asymmetry": 0.0, "isotope": "45Sc", "quadrupole_coupling_size_MHz": 0.842, "highest_NQR_line_MHz": 0.18}, "Ge": {"Vzz_1e21_V_per_m2": 0.22, "asymmetry": 0.0, "isotope": "73Ge", "quadrupole_coupling_size_MHz": 1.02, "highest_NQR_line_MHz": 0.17}, "Cl": {"Vzz_1e21_V_per_m2": -6.17, "asymmetry": 0.53, "Vzz_axis": "at 89° to its shortest bond (to Sc)", "isotope": "35Cl", "quadrupole_coupling_size_MHz": 12.2, "highest_NQR_line_MHz": 6.37}}}, "structure": {"cell": {"a": 6.695, "c": 7.641}, "sites": [["Cs", "1a", 0, 0, 0], ["Sc", "1d", "1/3", "2/3", 0.5], ["Ge", "1f", "2/3", "1/3", 0.5], ["Cl", "6l", 0.0175, 0.3779, 0.3103]], "relaxed_in": "r²SCAN+rVV10", "starting_structure": "a calculated one from the Alexandria database"}, "ground_state": {"method": "r²SCAN+rVV10", "program": "dft", "energy_above_hull_meV_per_atom": 55, "magnetic_order": "none"}, "notes_on_the_results": {"notes": ["By Löwdin's projections, Cl's p orbital along the axis of Vzz holds 1.90 electrons, and the two across it 1.77 each on average. These counts move charge from anions to cations, so they compare only between sites with like neighbours, and to about 0.03 electron. In our tests an imbalance of under 0.2 electron followed the gradient poorly."]}, "run_times": {"this_property": ["r²SCAN+rVV10 single point with electric field gradients (9 atoms, 150 k-points): 45 s on 4 vCPUs (Intel Xeon).", "r²SCAN+rVV10 single point (9 atoms, 150 k-points): 43 s on 4 vCPUs (Intel Xeon).", "Together these used 5.9 vCPU-minutes."]}}